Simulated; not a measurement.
{"formula": "TlGaSe2", "space_group": "C2/c", "property": "relaxed structure and ground state", "method": {"name": "B3LYP", "program": "dft", "in_general": "The crystal is relaxed with density functional theory in a plane-wave PAW code, using B3LYP, a hybrid functional that was fitted to molecules, with a fifth of exact exchange, with spin. DFT starts from a learned potential's guess (PET-MAD or PET-OMat) where that lies near the starting structure, and from the starting structure too where the guess goes far. A few collinear magnetic orders are tried wherever a moment survives, and the relaxation keeps the starting symmetry unless such an order lowers it. All this is at 0 K, for perfectly ordered crystals, without zero-point energy, spin–orbit coupling, a Hubbard U or long-range dispersion forces. Here r²SCAN relaxes each crystal first and searches its magnetic orders. B3LYP then relaxes it again on a coarser k-mesh, and its energy is corrected to the usual mesh by the change that r²SCAN shows between the two. In HSE06, where we tested it, that leaves an error of about 2 meV per atom in an insulator, and up to 20 in a metal. Where both functionals give a crystal no moments and a gap of over 0.15 eV, and r²SCAN shows that the coarser mesh displaces its structure, that is corrected in the same way.", "caveats": ["Spin–orbit coupling, which is left out, may narrow this gap. In our tests on 202 insulators with thallium, pooled over methods from PBE and r²SCAN to hybrids and G₀W₀, it took 0.15 eV off the gap in the median, and up to 1.0."]}, "structure": {"cell": {"a": 11.238, "b": 11.171, "c": 16.421, "beta": 99.25}, "sites": [["Tl", "8f", 0.0678, 0.222, 0.396], ["Tl", "8f", 0.25, 0.4062, 0.1139], ["Ga", "8f", 0.1016, 0.1906, 0.6668], ["Ga", "8f", 0.1431, 0.4378, 0.834], ["Se", "4e", 0, 0.4318, 0.25], ["Se", "4e", 0, 0.9458, 0.25], ["Se", "8f", 0.0491, 0.3065, 0.9263], ["Se", "8f", 0.2167, 0.0733, 0.5779], ["Se", "8f", 0.2454, 0.1879, 0.2484]], "relaxed_in": "B3LYP", "starting_structure": "a measured one from the Crystallography Open Database", "before_relaxation": {"space_group": "C2/c", "cell": {"a": 10.779, "b": 10.776, "c": 15.663, "beta": 99.99}, "sites": [["Tl", "8f", 0.0353, 0.1891, 0.386], ["Tl", "8f", 0.2156, 0.4377, 0.1136], ["Ga", "8f", 0.1, 0.191, 0.662], ["Ga", "8f", 0.145, 0.438, 0.839], ["Se", "4e", 0, 0.426, 0.25], ["Se", "4e", 0, 0.946, 0.25], ["Se", "8f", 0.048, 0.312, 0.938], ["Se", "8f", 0.207, 0.062, 0.571], ["Se", "8f", 0.238, 0.19, 0.248]]}}, "values": {"volume_Å3_per_atom": 31.79, "density_g_per_cm3": 5.64, "formation_energy_eV_per_atom": -0.723, "band_gap_eV": 2.56, "least_direct_gap_eV": 2.56, "magnetic_order": "none"}, "measured": ["The calculation began from the structure of COD 4000782 (Johnsen et al., Chemistry of Materials, 2011, doi:10.1021/cm200946y)."], "notes_on_the_results": {"notes": ["Relaxed TlGaSe₂: space group C2/c, 32 atoms in the primitive cell, 31.79 Å³ per atom, 5.64 g/cm³", "Neighbours: Tl1 has 7 Se at 3.31 to 3.93 Å [1 more Se at 4.66 Å]. Tl2 has 7 Se at 3.30 to 3.87 Å and 1 Ga at 3.87 Å [1 more Se at 4.62 Å]. Ga1 and Ga2 have 4 Se at 2.43 to 2.48 Å [GaSe₄ tetrahedron, angles 104 to 114°]. Se1, Se2 and Se5 have 2 Ga at 2.43 to 2.45 Å (103 to 106° apart) and 4 Tl (2 at 3.30 to 3.40 and 2 at 3.87 to 3.93 Å). Se3 and Se4 have 2 Ga at 2.46 to 2.48 Å (105 to 109° apart) and 3 Tl at 3.31 to 3.73 Å. The shortest Ga–Ga distance is 3.83 Å.", "DFT ends in this structure both from the starting structure and from a learned potential's guess. Those two relaxations were in r²SCAN, from whose result B3LYP went on.", "Formation energy: −0.723 eV per atom, from hcp Tl (space group P6_3/mmc), α-Ga (space group Cmce) and trigonal Se (space group P3_121).", "Magnetism: no moments.", "r²SCAN had relaxed the crystal to 28.62 Å³ per atom.", "Band gap (B3LYP): 2.56 eV, direct, at Γ. Spin–orbit coupling, which is left out, may narrow this gap. In our tests on 202 insulators with thallium, pooled over methods from PBE and r²SCAN to hybrids and G₀W₀, it took 0.15 eV off the gap in the median, and up to 1.0. On this structure r²SCAN's gap is 1.90 eV, and direct."]}, "run_times": {"this_calculation": ["The learned potential PET-MAD, first guess at the structure, which DFT may not use (32 atoms): 17 s on 4 vCPUs (Intel Xeon).", "r²SCAN single point, 3 runs (32 atoms): from 18 s (48 k-points) to 24 s (16 k-points, spin-polarised) on 16 vCPUs (AMD EPYC), summing to 62 s.", "r²SCAN single point (32 atoms, 9 k-points): 14 s on 4 vCPUs (AMD EPYC).", "r²SCAN relaxation, 4 runs (32 atoms): from 18 s (9 k-points, 7 steps) to 1.9 min (16 k-points, 10 steps) on 16 vCPUs (AMD EPYC), summing to 3.5 min.", "B3LYP relaxation (32 atoms, 9 k-points, 8 steps): 2.9 min on 32 vCPUs (AMD EPYC).", "r²SCAN single point with band energies, 2 runs (32 atoms, 12 k-points): 18 s (bands at 5 k-points) and 35 s (bands at 41 k-points) on 16 vCPUs (AMD EPYC).", "B3LYP single point (32 atoms, 9 k-points): 66 s on 32 vCPUs (AMD EPYC).", "Together these used 3.6 vCPU-hours."]}}